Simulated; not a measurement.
{"formula": "Sc6GaSn2", "space_group": "P-62m", "property": "a calculation that gave no result", "of": {"calculation": "magnetocrystalline anisotropy", "settings": {"functional": "r2SCAN", "self-consistent": false}}, "method": {"name": "magnetocrystalline anisotropy, for the crystal as relaxed in r²SCAN", "program": "dft"}, "notes": ["The remaining notes are on the crystal's structure and ground state.", "r²SCAN can give a metal moments that are too large, or that the real one lacks, and can choose the wrong order."], "structure": {"cell": {"a": 7.686, "c": 4.057}, "sites": [["Sc", "3f", 0.4045, 0, 0], ["Sc", "3g", 0.7564, 0, 0.5], ["Ga", "1a", 0, 0, 0], ["Sn", "2d", "1/3", "2/3", 0.5]], "relaxed_in": "r²SCAN", "starting_structure": "a calculated one from the Alexandria database"}, "ground_state": {"method": "r²SCAN", "program": "dft", "energy_above_hull_meV_per_atom": 0, "magnetic_order": "ferromagnetic"}, "notes_on_the_results": {"notes": ["The anisotropy is not settled, since the spins' response to spin–orbit coupling could not be solved."]}, "run_times": {"this_calculation": ["r²SCAN single point with force-theorem magnetic anisotropy, stopped by an error (9 atoms, 225 k-points, spin-polarised): 36 s on 16 vCPUs (AMD EPYC)."]}}